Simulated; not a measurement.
{"formula": "NaLiUI6", "space_group": "P-31c", "property": "electric field gradients and quadrupole couplings", "method": {"name": "r²SCAN+U (U = 1 eV on uranium)", "program": "dft", "known_error": "In our tests on 74 crystals, none a known magnet or with a U, 83 quadrupole couplings lay typically 10% from the measured ones, but small ones can be far off, and in four salts with nearly degenerate d orbitals Fe's Mössbauer splittings were mostly 1.6 to 3 times too large."}, "notes": ["The gradients are for atoms at rest. Vzz is the tensor's principal value of largest size. A coupling is the size of eQVzz/h, for the isotope's tabulated quadrupole moment Q (Stone, IAEA, INDC(NDS)-0833, 2021).", "Spin–orbit coupling is left out, which can move the gradients at and beside U and I. In our tests it moved some heavy elements' by next to nothing, and Bi's in Bi₂Se₃ by over half.", "The gradients are those of the magnetic state, whose order, uneven filling of the orbitals or slight distortion can give a site a gradient or an asymmetry that the structure's symmetry forbids. Where it makes a site's atoms differ, the largest is given. An NQR line leaves out the hyperfine field of that order, which would split it.", "The remaining notes are on the crystal's structure and ground state.", "The ground state's moments on uranium are the spins alone, without the orbital moments that spin–orbit coupling brings. The real moments on uranium, and their order, may be quite different, or they may vanish.", "In our tests on UO₂, CeO₂ and CeF₃, the gap in r²SCAN+U was about 1 to 3 eV too narrow (against the measured gaps in Chen and Kaltsoyannis, J. Phys. Chem. C 126, 11426, 2022; Lukens et al., Chemical Science, 2023; and Itoh et al., Journal of Luminescence, 2009).", "With spin–orbit coupling a gap in r²SCAN+U is usually too narrow, so it needn't be nearer the real one than the gap without.", "r²SCAN+U can choose the wrong magnetic order, or give one to a crystal that really has none."], "caution": "Some of these results are doubtful; see the notes after them.", "values": {"sites": {"Na": {"Vzz_1e21_V_per_m2": -0.061, "asymmetry": 0.0, "isotope": "23Na", "quadrupole_coupling_size_MHz": 0.152, "highest_NQR_line_MHz": 0.076}, "Li": {"Vzz_1e21_V_per_m2": -0.006, "asymmetry": 0.0, "isotope": "7Li", "quadrupole_coupling_size_MHz": 0.0057, "highest_NQR_line_MHz": 0.0028}, "U": {"Vzz_1e21_V_per_m2": null}, "I": {"Vzz_1e21_V_per_m2": 14.6, "asymmetry": 0.95, "Vzz_axis": "towards a neighbouring U", "isotope": "127I", "quadrupole_coupling_size_MHz": 242, "highest_NQR_line_MHz": 64.6}}}, "structure": {"cell": {"a": 7.597, "c": 14.406}, "sites": [["Na", "2b", 0, 0, 0], ["Li", "2c", "1/3", "2/3", 0.25], ["U", "2d", "2/3", "1/3", 0.25], ["I", "12i", 0.0001, 0.3503, 0.6286]], "relaxed_in": "r²SCAN+U (U = 1 eV on uranium)", "starting_structure": "a calculated one from the Alexandria database"}, "ground_state": {"method": "r²SCAN+U", "program": "dft", "energy_above_hull_meV_per_atom": 19, "magnetic_order": "antiferromagnetic", "kind_of_order_is_decided_in_this_method": false}, "notes_on_the_results": {"notes": ["In 10²¹ V/m², Vzz comes out as +5.95 (asymmetry 0.00) at U. That isn't given as a value, since the f shell may be partly filled, and this calculation can't be relied on for which of its orbitals are filled.", "By Löwdin's projections, I's p orbital along the axis of Vzz holds 1.69 electrons, and the two across it 1.84 each on average. These counts move charge from anions to cations, so they compare only between sites with like neighbours, and to about 0.03 electron. In our tests an imbalance of under 0.2 electron followed the gradient poorly.", "Where the asymmetry is near 1, Vzz's sign and axis say little.", "The remaining notes are on the crystal's structure and ground state.", "The magnetic order is undecided, since the lowest states are too close to rank with confidence. The spins lie 7.6 Å or more apart and hardly couple, so they would be paramagnetic at all but the lowest temperatures.", "The gap depends on the order: in r²SCAN+U and on the same k-points, another state, with a net moment of 2.0 μB per formula unit, has a gap that is 0.07 eV narrower.", "The electrons with a U may settle in several states, and this is the lowest that a search found in this cell.", "The ground state's band edges weren't searched for again with spin–orbit coupling, so its gap with that may be too wide."]}, "run_times": {"this_property": ["r²SCAN+U single point with electric field gradients (36 atoms, 54 k-points, spin-polarised): 4.0 min on 16 vCPUs (Intel Xeon).", "r²SCAN+U single point (36 atoms, 54 k-points, spin-polarised): 4.2 min on 16 vCPUs (Intel Xeon).", "Together these used 2.2 vCPU-hours."]}}